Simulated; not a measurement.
{"formula": "InAl3As4", "space_group": "P-43m", "property": "a dopant's or impurity's charge states, levels and formation energy", "of": {"defect": "interstitial Cu"}, "series": ["Guests between the atoms in InAl3As4 (P-43m)", "Cu between the atoms in different crystals"], "results": {"r²SCAN": {"method": {"name": "r²SCAN supercell at one k-point, searched from several starting structures in PBEsol, corrected for its size, and set against HSE06's band edges, with the energies of the states that are stable or nearly so from a larger supercell of 96 atoms", "program": "VASP 6.6.1 for the supercells and the alignment of the band edges, and our DFT code for the host's permittivities, gap in HSE06 and competing phases, with our own scripts for the search, the relaxations and the size correction", "known_error": "As it's run here, against 10 measured levels of interstitials (all in Si or Ge), this method was 0.08 eV off on average, or 7% of the gap (18% at worst), where guessing mid-gap is 27% off. Any that it didn't find in the gap (2) count as at its edge. That passed our mark. The tests of the method as it's run here weren't blind: the calculation, and our rules for which values count, were refined after results on those cases had been seen, though nothing was fitted to them. Formation energies were checked only for 8 interstitial 3d metals in Si, and were 0.43 eV (16%) from measured ones on average, and mostly too low.", "formation_energies": "They are VASP's, all shifted by under 0.01 eV, which is our DFT code's difference from it on single points at a charge of +1, each with its own elements. That is because VASP's PAW files here are lighter."}, "values": {"host_band_gap_in_HSE06_eV": 2.15, "stable_charges": [1, 0, -1], "transition_levels": [{"charges": "+1/0", "above_valence_band_eV": 1.96, "below_conduction_band_eV": 0.19}, {"charges": "0/-1", "above_valence_band_eV": 2.0, "below_conduction_band_eV": 0.15}], "formation_energy_with_fermi_level_at_valence_band_top_eV": {"+1": 0.28, "0": 2.24, "-1": 4.24}, "formation_energy_with_fermi_level_in_mid_gap_eV": 1.35, "growth_for_these_energies": {"favours_the_defect": "most", "chemical_potentials_from_elements_at_0_K_eV": {"Cu": 0.0}, "in_equilibrium_with": ["elemental Cu"]}, "unpaired_electrons": {"+1": 0, "0": 1, "-1": 0}, "capture_of_a_carrier": {"charge_before": 0, "captures": "hole", "zero_phonon_line_eV": 1.96, "relaxation_energy_eV": 0.46, "mean_phonon_energy_meV": null, "huang_rhys_factor": null, "classical_barrier_to_nonradiative_capture_eV": null, "emission_peak_if_radiative_eV": 1.5, "emission_width_at_300_K_eV": 0.37}}, "bader_charges": {"method": "Bader's partition of r²SCAN's density in our DFT code, on VASP's structures and spins, in units of e. They are usually much smaller than formal charges.", "by_the_cell's_charge": {"+1": {"guest": 0.2, "nearest_neighbours": [{"element": "Al", "count": 6, "mean_charge": 2.1, "in_the_perfect_crystal": 2.09}, {"element": "As", "count": 4, "mean_charge": -1.77, "in_the_perfect_crystal": -1.78}]}, "0": {"guest": -0.35, "nearest_neighbours": [{"element": "In", "count": 1, "mean_charge": 0.82, "in_the_perfect_crystal": 0.83}, {"element": "Al", "count": 3, "mean_charge": 2.08, "in_the_perfect_crystal": 2.09}, {"element": "As", "count": 3, "mean_charge": -1.64, "in_the_perfect_crystal": -1.78}]}, "−1": {"guest": -0.67, "nearest_neighbours": [{"element": "In", "count": 1, "mean_charge": 0.78, "in_the_perfect_crystal": 0.83}, {"element": "Al", "count": 3, "mean_charge": 2.08, "in_the_perfect_crystal": 2.09}, {"element": "As", "count": 3, "mean_charge": -1.64, "in_the_perfect_crystal": -1.78}]}}}, "second_code": {"method": "Our DFT code repeated the stable states in r²SCAN as single points on VASP's structures and spins, with its own PAW files and its own energies of the elements. It then searched each for a lower electronic state, with the spin free and the atoms held. The structures, the band edges, any change in a larger supercell and any hydrogen-like estimate are taken from the first calculation, so those aren't checked.", "levels_above_valence_band": {"(+1/0)": {"VASP_eV": 1.96, "dft_eV": 1.97, "difference_as_percent_of_the_gap": 0.4}, "(0/−1)": {"VASP_eV": 2.0, "dft_eV": 2.0, "difference_as_percent_of_the_gap": -0.3}}, "formation_energy_from_the_elements_in_mid_gap": {"VASP_eV": 1.35, "dft_eV": 1.35, "difference_as_percent": 0.2}, "search_by_charge": {"+1": "It found no state more than 0.05 eV lower.", "0": "It found no state more than 0.05 eV lower.", "−1": "It found no state more than 0.05 eV lower."}}, "g0w0": {"method": "Our DFT code ran G₀W₀ from r²SCAN, without spin–orbit coupling, on the host's own cell, with a k-mesh of 3×3×3, and on the defect's closed shells, with the supercell's 48 sites and one k-point. A closed shell's quasiparticle gives the level with the atoms held, and our own code corrects that for the cell's size, taking its charge as a point. VASP's energy of the relaxation that follows is added where an electron leaves, and subtracted where one arrives. A level that takes several electrons at once is the mean of its steps. These levels weren't converged in the cell's size or checked against measurements, and a d or f level can depend strongly on the functional from which G₀W₀ starts.", "host's_gap_eV": 2.34, "levels": {"(+1/0)": {"r²SCAN's_level_as_percent_of_HSE06's_gap": 91, "G₀W₀'s_level_above_its_valence_band_eV": 2.1, "as_percent_of_its_gap": 90, "steps": [{"from_charge": 1, "to_charge": 0, "G₀W₀'s_level_with_the_atoms_held_eV": 2.27, "r²SCAN's_relaxation_energy_eV": 0.1, "change_in_a_larger_supercell_eV": -0.07}]}, "(0/−1)": {"r²SCAN's_level_as_percent_of_HSE06's_gap": 93, "G₀W₀'s_level_above_its_valence_band_eV": 2.17, "as_percent_of_its_gap": 93, "steps": [{"from_charge": -1, "to_charge": 0, "G₀W₀'s_level_with_the_atoms_held_eV": 1.84, "r²SCAN's_relaxation_energy_eV": 0.25, "change_in_a_larger_supercell_eV": 0.07}]}}}}, "HSE06": {"method": {"name": "HSE06 supercell at one k-point, with the atoms relaxed from where r²SCAN left them after a search in PBEsol, and corrected for its size, with r²SCAN's changes of energy in a larger supercell of 96 atoms", "program": "Our DFT code, after the semilocal runs in VASP 6.6.1, with our own scripts for the search, the relaxations and the size correction", "known_error": "As it's run here, against 9 measured levels of interstitials (all in Si or Ge), this method was 0.13 eV off on average, or 12% of the gap (28% at worst), where guessing mid-gap is 26% off. Any that it didn't find in the gap (2) count as at its edge. That missed our pass mark, since it lacked over a fifth of the levels. It gave no value for 1 more. The tests of the method as it's run here weren't blind: the calculation, and our rules for which values count, were refined after results on those cases had been seen, though nothing was fitted to them."}, "values": {"host_band_gap_eV": 2.15, "stable_charges": [1, 0, -1], "transition_levels": [{"charges": "+1/0", "above_valence_band_eV": 2.07, "below_conduction_band_eV": 0.08}, {"charges": "0/-1", "above_valence_band_eV": 2.1, "below_conduction_band_eV": 0.05}]}}, "DD-RSH-CAM": {"method": {"name": "DD-RSH-CAM supercell at one k-point, with the atoms relaxed from where r²SCAN left them after a search in PBEsol, and corrected for its size, with r²SCAN's changes of energy in a larger supercell of 96 atoms", "program": "Our DFT code, after the semilocal runs in VASP 6.6.1, with our own scripts for the search, the relaxations and the size correction", "known_error": "As it's run here, against 9 measured levels of interstitials (all in Si or Ge), this method was 0.23 eV off on average, or 20% of the gap (54% at worst), and mostly too high, where guessing mid-gap is 26% off. Any that it didn't find in the gap (2) count as at its edge. That missed our pass mark, since it lacked over a fifth of the levels. It gave no value for 1 more. The tests of the method as it's run here weren't blind: the calculation, and our rules for which values count, were refined after results on those cases had been seen, though nothing was fitted to them."}, "values": {"host_band_gap_eV": 2.26, "stable_charges": [1, 0], "transition_levels": [{"charges": "+1/0", "above_valence_band_eV": 2.19, "below_conduction_band_eV": 0.07}]}}}, "agreement": "The functionals r²SCAN, HSE06 and DD-RSH-CAM agree that this defect can turn positive (a donor level), but not on whether it can also turn negative (an acceptor level): in r²SCAN and HSE06 it is stable at a charge of +1, 0 and −1; in DD-RSH-CAM at +1 and 0. A level counts here however deep it is, and needn't dope the crystal. Of the levels that can be compared, (+1/0) differs most: r²SCAN, HSE06 and DD-RSH-CAM put it 91%, 96% and 97% of the way up their gaps, and differ by 6% of the gap. These results aren't independent: the hybrids start from r²SCAN's structures and spins, or from each other's, and try no other charge, and r²SCAN takes HSE06's band edges.", "formation_energy_from_the_elements_in_mid_gap": {"about": "The guest comes from its element at 0 K, and any atom that it replaces returns to its own, so no compound limits their chemical potentials. The Fermi level is in the middle of HSE06's gap, and each method has its own lowest charge there. The elements have r²SCAN's structures and magnetic orders in each method, but for weak moments and moves worth under 0.05 eV, and any change that r²SCAN found in a larger supercell is added in each. Unless it's noted otherwise, the r²SCAN and rev-vdW-DF2 values are VASP's, shifted by our DFT code's difference from it on single points in r²SCAN. The HSE06 value comes from the same code and supercells as its levels, with no dispersion forces. The rev-vdW-DF2 value comes from single points in VASP on r²SCAN's structures and spins, at each charge within 0.5 eV of the lowest in r²SCAN. HSE06's and rev-vdW-DF2's formation energies haven't been checked against measurements.", "r²SCAN": {"program": "VASP, shifted towards our DFT code", "charge": 1, "energy_eV": 1.35}, "HSE06": {"program": "our DFT code", "charge": 1, "energy_eV": 1.11, "by_charge_with_fermi_level_at_valence_band_top_eV": {"+1": 0.03, "0": 2.1, "−1": 4.21}}, "rev-vdW-DF2": {"program": "VASP, shifted towards our DFT code", "charge": 1, "energy_eV": 1.37}, "agreement": {"on_the_sign": "they agree", "spread_eV": 0.26, "spread_as_percent_of_the_mean_size": 20}}, "explaining_quantities": {"about": "These are for the first supercell, and the charges that came out stable, except those whose energy is only an estimate. Each functional relaxes from the last one's structure, and stops once it's predicted to gain under 8 meV more (16 in r²SCAN, after its first step), so distances may be a few hundredths of an Å off its own minimum, or still the last one's. One k-point can split bonds that should be equal, by as much as 6% for a soft centre in a narrow gap, and so a splitting of that size doesn't show a real distortion. A guest's move off its site may be false too. Orbitals are Kohn–Sham ones at the supercell's one k-point, which misses the band edges, and count from that functional's own valence-band top with no correction for the cell's charge, so they aren't transition levels. The nearest atoms needn't all be bonded.", "host_band_edges_on_r²SCAN's_structure_with_the_mean_potentials_aligned": {"r²SCAN": {"valence_band_top_eV": 0.0, "conduction_band_bottom_eV": 1.87}, "HSE06": {"valence_band_top_eV": -0.21, "conduction_band_bottom_eV": 1.94}}, "host_static_permittivity_in_r²SCAN_principal_values": [11.2, 11.2, 11.2], "r²SCAN": {"moments_and_shares": "within VASP's atomic spheres", "by_charge": {"+1": {"no_atom_moved_in_this_functional": true, "nearest_atoms_Å": {"As": [2.46, 2.47, 2.47, 2.49], "Al": [2.88, 2.9, 2.91, 2.92, 2.92, 2.93]}, "largest_move_of_a_host_atom_Å": 0.13, "the_cell's_moment_μB": 0, "highest_filled_orbital": {"eV": -0.41, "percent_on_the_guest": 14}, "lowest_empty_orbital": {"eV": 2.02, "percent_on_the_guest": 16}}, "0": {"nearest_atoms_Å": {"Al": [2.46, 2.46, 2.46], "As": [2.51, 2.52, 2.52], "In": [3.01]}, "largest_move_of_a_host_atom_Å": 0.18, "the_cell's_moment_μB": 1, "moment_on_the_guest_μB": 0.13, "highest_filled_orbital": {"eV": 1.52, "percent_on_the_guest": 32}, "lowest_empty_orbital": {"eV": 1.89, "percent_on_the_guest": 27}}, "-1": {"nearest_atoms_Å": {"Al": [2.42, 2.43, 2.44], "As": [2.5, 2.51, 2.52], "In": [2.65]}, "largest_move_of_a_host_atom_Å": 0.58, "the_cell's_moment_μB": 0, "highest_filled_orbital": {"eV": 1.37, "percent_on_the_guest": 26}, "lowest_empty_orbital": {"eV": 2.25, "percent_on_the_guest": 3}}}}, "HSE06": {"moments_and_shares": "Hirshfeld's and Voronoi's, in our DFT code", "by_charge": {"+1": {"no_atom_moved_in_this_functional": true, "nearest_atoms_Å": {"As": [2.47, 2.48, 2.48, 2.49], "Al": [2.88, 2.9, 2.91, 2.92, 2.92, 2.93]}, "largest_move_of_a_host_atom_Å": 0.13, "the_cell's_moment_μB": 0, "highest_filled_orbital": {"eV": -0.49, "percent_on_the_guest": 3}, "lowest_empty_orbital": {"eV": 2.36, "percent_on_the_guest": 8}}, "0": {"nearest_atoms_Å": {"Al": [2.46, 2.47, 2.47], "As": [2.52, 2.52, 2.52], "In": [3.04]}, "largest_move_of_a_host_atom_Å": 0.17, "the_cell's_moment_μB": 1, "moment_on_the_guest_μB": 0.17, "highest_filled_orbital": {"eV": 1.72, "percent_on_the_guest": 20}, "lowest_empty_orbital": {"eV": 2.25, "percent_on_the_guest": 14}}, "-1": {"nearest_atoms_Å": {"Al": [2.43, 2.43, 2.44], "As": [2.5, 2.51, 2.51], "In": [2.65]}, "largest_move_of_a_host_atom_Å": 0.61, "the_cell's_moment_μB": 0, "highest_filled_orbital": {"eV": 1.48, "percent_on_the_guest": 18}, "lowest_empty_orbital": {"eV": 2.55, "percent_on_the_guest": 1}}}}, "DD-RSH-CAM": {"moments_and_shares": "Hirshfeld's and Voronoi's, in our DFT code", "by_charge": {"+1": {"nearest_atoms_Å": {"As": [2.47, 2.48, 2.48, 2.49], "Al": [2.9, 2.91, 2.92, 2.93, 2.93, 2.94]}, "largest_move_of_a_host_atom_Å": 0.13, "the_cell's_moment_μB": 0, "highest_filled_orbital": {"eV": -0.51, "percent_on_the_guest": 2}, "lowest_empty_orbital": {"eV": 2.49, "percent_on_the_guest": 6}}, "0": {"nearest_atoms_Å": {"Al": [2.49, 2.49, 2.5], "As": [2.53, 2.53, 2.53], "In": [3.08]}, "largest_move_of_a_host_atom_Å": 0.13, "the_cell's_moment_μB": 1, "moment_on_the_guest_μB": 0.14, "highest_filled_orbital": {"eV": 1.81, "percent_on_the_guest": 16}, "lowest_empty_orbital": {"eV": 2.4, "percent_on_the_guest": 12}}}}}, "structure": {"host": {"relaxed_in": "r²SCAN", "relaxed_by": "our DFT code", "cell": {"a": 5.781}, "sites": [["In", "1a", 0, 0, 0], ["Al", "3c", 0, 0.5, 0.5], ["As", "4e", 0.2605, 0.2605, 0.2605]], "starting_structure": "an ordered model of a disordered alloy, made by putting other elements into a structure from the Materials Project or the Crystallography Open Database and relaxing it with the learned potential PET-OMat"}, "defect_in_r²SCAN": {"supercell_vectors_Å": [[-5.781, -5.781, 5.781], [-5.781, 5.781, 5.781], [-5.781, 0.0, -11.561]], "the_16_nearest_atoms_from_the_guest_by_charge_Å": {"+1": [["As", -1.44, -1.41, -1.42], ["As", 1.43, -1.41, 1.44], ["As", 1.42, 1.45, -1.41], ["As", -1.43, 1.44, 1.43], ["Al", -0.01, -2.88, 0.01], ["Al", -0.01, 0.03, -2.9], ["Al", 2.91, 0.03, 0.02], ["Al", -2.92, 0.03, 0.0], ["Al", 0.0, 0.03, 2.92], ["Al", -0.01, 2.93, 0.01], ["As", 1.37, -4.39, -1.37], ["As", 1.38, -1.35, -4.4], ["As", -1.38, -4.39, 1.39], ["As", 4.41, -1.35, -1.37], ["As", -1.39, 1.41, -4.39], ["As", -4.42, -1.35, 1.39]], "0": [["Al", 1.93, 1.07, 1.07], ["Al", -1.08, -1.93, 1.07], ["Al", -1.08, 1.07, -1.94], ["As", 0.32, -0.33, 2.47], ["As", 0.32, 2.48, -0.33], ["As", -2.48, -0.33, -0.34], ["In", 1.73, -1.73, -1.74], ["As", 3.41, -0.33, -0.32], ["As", 0.32, -3.42, -0.33], ["As", 0.31, -0.33, -3.42], ["Al", -1.09, 1.08, 3.93], ["Al", -3.95, 1.08, 1.07], ["Al", -1.09, 3.95, 1.09], ["As", -2.51, 2.49, 2.49], ["In", 1.87, -1.86, 3.91], ["In", -3.93, -1.86, -1.88]], "-1": [["Al", -1.98, -0.97, 1.0], ["Al", 1.02, -0.98, -1.97], ["Al", 1.0, 1.98, 1.0], ["As", -0.36, -2.45, -0.36], ["As", -0.36, 0.38, 2.46], ["As", 2.47, 0.38, -0.35], ["In", -1.52, 1.54, -1.53], ["As", -3.53, 0.37, -0.37], ["As", -0.34, 0.35, -3.54], ["As", -0.34, 3.57, -0.35], ["As", 2.42, -2.4, 2.42], ["Al", 1.03, -3.93, 1.03], ["Al", 1.03, -1.02, 3.93], ["Al", 3.96, -1.02, 1.05], ["In", -1.88, -3.92, -1.88], ["In", 3.92, 1.91, -1.87]]}}}, "notes": {"on all the methods": ["Charges from +3 to −1 were calculated, in a supercell of 48 atoms whose images lie 10.0 Å apart. There, at one mean-value k-point, away from Γ, VASP relaxed 100 defect structures with PBEsol, and then, with r²SCAN, the best at each charge that the defect held. A relaxation stops, often at its first step in the second functional, once it is predicted to gain under 4 meV more in the first or 8 meV in the second (16 after its first step), and that gain is counted. One that runs out of steps may have up to 50 meV left. The size correction (after Kumagai and Oba) uses a static permittivity of 11.2. Of the structures in PBEsol, 72 began from random places, at charges of +1, 0 and −1, and one of these came to no usable end. An earlier best structure at each such charge was also relaxed further in PBEsol, towards a tolerance of 0.2 meV. Where PBEsol left other forms near the best there, the lowest few were relaxed in r²SCAN too. Last, three in PBEsol began from the best structure of a nearby charge. That stage, with its finds carried to nearby charges, lowered the first supercell's own state by 0.09 eV at −1. Since the first supercell's size can decide between close structures, one more of them, at a charge of +1, was relaxed in r²SCAN in a larger one too. No clearly lower state came of that.", "Only its likeliest places and some random ones were calculated, so a lower one may have been missed.", "A guest that takes a host atom's site, and leaves that atom between the others, can count as this defect too, but the search often misses such forms. The values aren't compared with those of the two as separate defects, which may cost less.", "Only the nearest neighbours are listed, so longer bonds may be left out.", "Every value leaves out spin–orbit coupling, which in r²SCAN narrows the host's gap by 0.10 eV (5%).", "The host was relaxed with its symmetry kept. On a coarser k-mesh that both codes took, VASP's gap with the supercell's PAW files differs from our DFT code's in HSE06 by +0.001 eV (+0.0%), and in DD-RSH-CAM by +0.015 eV (+0.7%).", "DD-RSH-CAM's share of exact exchange comes from the electronic permittivity in r²SCAN, and wasn't made self-consistent. Fitted to the screening in the random-phase approximation on r²SCAN's bands, its inverse range is 1.19 Å⁻¹.", "The search can still miss a lower structure. In 91 settled defects of a random sample, twelve further random starting structures at each charge that they held lowered the least energy at some Fermi level by over 0.1 eV in 11, in r²SCAN's first supercell. The median of those falls was 0.4 eV (17% of the gap), and the largest 1.9 eV. Counting unstable charges too, 27 of 424 states fell by over 0.1 eV. This record's search had one more round than was tested there, and how often that still misses a structure wasn't measured.", "At a charge of −1, the search's last stage replaced its earlier state, for a gain of under 0.5 eV. That earlier state could still be the lower in a larger supercell or a hybrid.", "To scale any error here, 0.1 eV is 4.6% of this crystal's gap in HSE06. The tests and other runs of ours that the methods' notes cite mostly used earlier builds of the programs."], "on r²SCAN": ["Aligned by the mean electrostatic potential, HSE06's valence-band top lies 0.21 eV below r²SCAN's, and its conduction-band bottom 0.07 eV above r²SCAN's, whose gap is 1.87 eV with the supercell's settings. Unless it is said below, a deep level stays put while those edges move, so its depth changes by that edge's shift.", "With r²SCAN, VASP also relaxed the states that are stable or nearly so in a larger supercell, of 96 atoms whose images lie 14.2 Å apart, and corrected them likewise. That changed their energies by +0.01 eV at +1, −0.06 eV at 0 and +0.01 eV at −1. The results include those changes, while the structures and the relaxation that follows a capture are the first cell's. Any other charge takes the change of the nearest one that was repeated. Counting from the valence-band top, the first cell alone gave (+1/−1) at 1.98 eV.", "At a charge of +1, it has 4 As at 2.47 Å and 6 Al at 2.88 to 2.93 Å. At a charge of 0, with one unpaired electron and 35% of the atoms' spin on one Cu, it has 3 Al at 2.46 Å, 3 As at 2.52 Å and 1 In at 3.01 Å. At a charge of −1, it has 3 Al at 2.43 Å, 3 As at 2.51 Å and 1 In at 2.65 Å.", "At a charge of 0 the defect can capture a hole from the valence-band top, which frees 1.96 eV. The atoms then rearrange, by 14.5 amu^½ Å in mass-weighted distance, and give 0.46 eV to phonons, so the emission peaks at 1.50 eV. Of that relaxation, 0.05 eV is the correction for the cell's size, mostly for the ions' polarisation beyond it. The motion and its forces are only those within the cell. An atom moves by 1.5 Å or more, even to the nearest copy of the final structure. Any error in HSE06's gap passes into these energies. One pair of parabolas doesn't describe so long a move, so the phonons' energy, the Huang–Rhys factor and the barrier can't be trusted. This isn't the light of a transition within Cu's own d or f shells, which wasn't calculated. In our tests of an earlier version of this method in GaN, emission peaks were 0.15 to 0.9 eV too low, or 4 to 26% of its gap.", "Where Cu has a partly filled d or f shell, its levels are less sure, since r²SCAN misplaces such a shell.", "The charge 0 is stable by only 0.02 eV, which is within this method's error, so it may not be stable at all.", "The chemical potentials rest on energies at 0 K in r²SCAN, by our DFT code, of the elements, the host and any competing phases, each relaxed within its symmetry and searched for lower magnetic states in small cells. Those phases were picked from lists of known and predicted crystals by earlier calculations and learned potentials' estimates, so one may have been missed. Unmeasured cells that seem to be only the host with a little of the guest weren't counted."], "on HSE06": ["Our DFT code then relaxed the perfect cell and three of the defect's structures in HSE06, on the same lattice. The perfect cell's atoms moved by up to 0.01 Å, which gained 0.00 eV, and the defect's structures were given the same moves beforehand. The valence-band top and the gap of 2.15 eV are HSE06's by our DFT code for the crystal's own cell, whose atoms were relaxed likewise, but on a k-mesh and with its symmetry kept. That hardly changed the gap.", "At each structure's end our DFT code searched for a lower electronic state, with the net spin free. The atoms were held in that search, so it can miss a state that is lower only once they have moved. For the states that count it found none more than 0.03 eV lower.", "With r²SCAN, VASP also relaxed the states that are stable or nearly so in a larger supercell, of 96 atoms whose images lie 14.2 Å apart, and corrected them likewise. That changed their energies by +0.01 eV at +1, −0.06 eV at 0 and +0.01 eV at −1. HSE06 wasn't run in that cell, and its energies at those charges are given the same changes. Any other charge takes the change of the nearest one that was repeated.", "As the Fermi level rises through the gap, the defect's charge goes from +1 to 0, then −1. (+1/0) lies 2.07 eV above the valence-band top and 0.08 eV below the conduction-band bottom. (0/−1) lies 2.10 eV above the valence-band top and 0.05 eV below the conduction-band bottom.", "Counting from the valence-band top, the study from r²SCAN's energies, in the same gap, has (+1/0) at 1.96 eV; (0/−1) at 2.00 eV.", "At a charge of +1, it has 4 As at 2.48 Å and 6 Al at 2.88 to 2.93 Å. At a charge of 0, with one unpaired electron, it has 3 Al at 2.47 Å, 3 As at 2.52 Å and 1 In at 3.04 Å. At a charge of −1, it has 3 Al at 2.43 Å, 3 As at 2.51 Å and 1 In at 2.65 Å.", "The defect's own relaxation in HSE06 gained 0.00 eV at +1, 0.01 eV at 0 and 0.01 eV at −1.", "Where Cu has a partly filled d or f shell, its levels are less sure, since its starting structures and spins come from semilocal functionals, and a hybrid too can misplace such a shell.", "The charge 0 is stable by only 0.02 eV, which is within this method's error, so it may not be stable at all. The level (0/−1) lies so near the conduction-band bottom that the charge −1 may not be stable."], "on DD-RSH-CAM": ["Our DFT code then relaxed the perfect cell and three of the defect's structures in DD-RSH-CAM, on the same lattice. The perfect cell's atoms hardly moved. The valence-band top and the gap of 2.26 eV are DD-RSH-CAM's by our DFT code for the crystal's own cell, whose atoms were relaxed likewise, but on a k-mesh and with its symmetry kept. That hardly changed the gap. DD-RSH-CAM's share of exact exchange falls from 100% at short range to 11% at long range, which is the inverse of the crystal's electronic permittivity, and is half way between at 0.4 Å.", "At each structure's end our DFT code searched for a lower electronic state, with the net spin free. The atoms were held in that search, so it can miss a state that is lower only once they have moved. For the states that count it found none more than 0.03 eV lower.", "With r²SCAN, VASP also relaxed the states that are stable or nearly so in a larger supercell, of 96 atoms whose images lie 14.2 Å apart, and corrected them likewise. That changed their energies by +0.01 eV at +1, −0.06 eV at 0 and +0.01 eV at −1. DD-RSH-CAM wasn't run in that cell, and its energies at those charges are given the same changes. Any other charge takes the change of the nearest one that was repeated.", "As the Fermi level rises through the gap, the defect's charge goes from +1 to 0. (+1/0) lies 2.19 eV above the valence-band top and 0.07 eV below the conduction-band bottom. No negative state was found to be stable in the gap (though the crossing (0/−1) lies only 0.05 eV inside the conduction band).", "Counting from the valence-band top, the study from r²SCAN's energies, in HSE06's gap of 2.2 eV, has (+1/0) at 1.96 eV; (0/−1) at 2.00 eV. That puts (+1/0) 0.19 eV and (0/−1) 0.15 eV below HSE06's conduction-band bottom.", "At a charge of +1, it has 4 As at 2.48 Å and 6 Al at 2.90 to 2.94 Å. At a charge of 0, with one unpaired electron, it has 3 Al at 2.49 Å, 3 As at 2.53 Å and 1 In at 3.08 Å.", "At a charge of −1 it can rearrange, but the best such structure that was found misses being stable by 0.05 eV where it comes nearest: it has 3 Al at 2.44 Å, 3 As at 2.51 Å and 1 In at 2.67 Å.", "The defect's own relaxation in DD-RSH-CAM gained 0.01 eV at +1, 0.04 eV at 0 and 0.02 eV at −1.", "Where Cu has a partly filled d or f shell, its levels are less sure, since its starting structures and spins come from semilocal functionals, and a hybrid too can misplace such a shell."]}, "run_times": ["HSE06 single point, with a search for lower states, in our DFT code (48 atoms): 190 s on 8 vCPUs (AMD EPYC).", "HSE06 relaxation, with a search for lower states, in our DFT code, 4 runs (48 to 49 atoms): 118 to 418 s each on 8 vCPUs (AMD EPYC, Intel Xeon).", "HSE06 band edges of the host in our DFT code, 2 runs (8 atoms): 23 to 24 s each on 16 vCPUs (Intel Xeon).", "HSE06 relaxation of the host's own cell in our DFT code (8 atoms): 13 s on 8 vCPUs (AMD EPYC).", "DD-RSH-CAM single point, with a search for lower states, in our DFT code (48 atoms): 425 s on 8 vCPUs (Intel Xeon).", "DD-RSH-CAM relaxation, with a search for lower states, in our DFT code, 4 runs (48 to 49 atoms): 200 to 728 s each on 8 vCPUs (AMD EPYC, Intel Xeon).", "DD-RSH-CAM band edges of the host in our DFT code, 2 runs (8 atoms): 14 to 15 s each on 16 vCPUs (AMD EPYC).", "DD-RSH-CAM relaxation of the host's own cell in our DFT code (8 atoms): 19 s on 8 vCPUs (AMD EPYC).", "HSE06 single point of a reference in our DFT code (1 atoms): 14 s on 8 vCPUs (AMD EPYC).", "r²SCAN single point, with a search for lower states, in our DFT code, 4 runs (48 to 49 atoms): 31 to 58 s each on 8 vCPUs (AMD EPYC, Intel Xeon).", "r²SCAN single point of a reference in our DFT code (1 atoms): 4 s on 8 vCPUs (AMD EPYC).", "G₀W₀ of the host in our DFT code (8 atoms): 15 s on 16 vCPUs (AMD EPYC).", "G₀W₀ of a doped supercell in our DFT code, 2 runs (49 atoms): 72 to 79 s each on 16 vCPUs (AMD EPYC)."]}